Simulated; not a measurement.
{"formula": "Ti2Fe2Ir2ZnAl", "space_group": "P-4m2", "property": "Bader charges", "method": {"name": "r²SCAN, with Bader's analysis of the density", "program": "our DFT code", "known_error": "In our tests on over 100 crystals, our DFT code's and VASP's mean charges of an element differed by 0.01 e in the median, and by about 0.3 e at most, in perchlorates, where our DFT code's match a calculation with all the electrons."}, "notes": ["Sites are numbered by element in the order of the structure's list, and are given only where an element's atoms differ by 0.05 e or more.", "A range is over the atoms of one site, which the magnetic order or its distortion makes unlike.", "A Bader charge is not an oxidation state: in a salt it's usually smaller, and in an alloy it also counts how the atoms share the space.", "Our own script averages the atoms' charges, and gives any maximum of the density on a bond between two like atoms of a non-metal or metalloid to those atoms.", "Electrons between the atoms, as in an electride, count as an atom's unless the density has a maximum there.", "The values leave out spin–orbit coupling.", "The remaining notes are on the crystal's structure and ground state.", "r²SCAN puts the magnetic metals Cr, Fe and Co too low in energy beside many of their compounds, so one that has been made can seem unstable, most of all where that element is among its competing phases.", "r²SCAN can give a metal moments that are too large, or that the real one lacks, and can choose the wrong order."], "caution": "The crystal's structure or ground state is in some doubt; see the notes after the results.", "structure": {"cell": {"a": 4.256, "c": 5.922}, "sites": [["Ti", "1a", 0, 0, 0], ["Ti", "1c", 0.5, 0.5, 0.5], ["Fe", "2g", 0, 0.5, 0.2487], ["Ir", "2g", 0, 0.5, 0.7434], ["Zn", "1b", 0.5, 0.5, 0], ["Al", "1d", 0, 0, 0.5]], "relaxed_in": "r²SCAN", "starting_structure": "a calculated one from the Open Quantum Materials Database"}, "values": {"mean_charges_e": {"Ti": 1.48, "Fe": -0.3, "Ir": -2.29, "Zn": 0.22, "Al": 2.01}, "charges_of_unlike_sites_e": {"Fe": {"from": -0.42, "to": -0.18}, "Ir": {"from": -2.32, "to": -2.26}}, "mean_basin_volumes_Å3": {"Ti": 8.9, "Fe": 13.3, "Ir": 23.2, "Zn": 11.2, "Al": 5.2}}, "ground_state": {"method": "r²SCAN", "program": "our DFT code", "energy_above_hull_meV_per_atom": 79, "magnetic_order": "ferrimagnetic"}, "notes_on_the_results": {"notes": ["The remaining notes are on the crystal's structure and ground state.", "In its magnetic order, a distortion shifts atoms by up to 0.07 Å, which is averaged out in the structure that is given."]}, "run_times": {"this_property": ["Our DFT code, r²SCAN single point with Bader charges (16 atoms, 432 k-points, spin-polarised): 2.4 min on 16 vCPUs (AMD EPYC)."]}}